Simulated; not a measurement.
{"property": "capture of carriers at a defect's level", "host": "α-Al₂O₃", "formula": "Al2O3", "space_group": "R-3c", "defect": "Ga on a site of Al next to Zn on a site of Al", "symbol": "Ga_Al–Zn_Al", "level": "(-2/-3)", "series": ["Capture at the levels of Ga_Al–Zn_Al in α-Al₂O₃", "Capture at the (-2/-3) level of Ga_Al in α-Al₂O₃, alone and with a neighbouring defect", "Capture at the (-2/-3) level of Zn_Al in α-Al₂O₃, alone and with a neighbouring defect"], "method": "Every value is calculated by DFT, and not measured, in our plane-wave PAW DFT code. Each is under its method's name: the screened hybrid HSE06; DD-r²SCAN, which is r²SCAN with a share of 1/ε∞ = 0.322 of unscreened exact exchange; the middle-range hybrid HISS; or plain r²SCAN, whose gap is too narrow. The cell has 190 sites, on r²SCAN's lattice, with one mean-value k-point and smooth cutoffs centred on 510 eV (HSE06 and HISS) and 540 eV (DD-r²SCAN and r²SCAN). Each charge's start came from a search of many sites, shapes and spins in r²SCAN and HSE06, on an earlier build. HSE06 relaxed those starts. To find two states that a downhill path joins, one charge's structure is then given the other charge and relaxed. Each method relaxed both states at those spins, and followed each along the line through the minima, with closed shells kept unpolarised. Lower electronic states were searched for at both minima's structures, and not at the other points. The points take a looser SCF tolerance than the default, which moved a test's energy by under 0.2 meV. Where the carrier leaves its orbital on the defect, the difference of the two curves is extended as a straight line. Levels have Kumagai and Oba's correction (Phys. Rev. B 89, 195205), and count from that method's own band edges. The ions beyond the cell are added, as a second vibration that a point charge displaces, to the relaxation energies, Huang–Rhys factors, light, barriers and cross-sections. Cross-sections follow Alkauskas, Yan and Van de Walle (Phys. Rev. B 90, 075202), on each method's anharmonic curves. All take HSE06's electron–phonon coupling with the bands within 26 meV of the edge, uncorrected for the cell's charge, and a point charge's Sommerfeld factor at HSE06's harmonic mean mass. That analysis is by our own code. There is no spin–orbit coupling, dispersion term, vibrational entropy or narrowing of the gap by vibrations.", "lab_check": {"result": "This kind missed most of the marks that were set before it was compared with measurements. Only its levels passed. The figures are HSE06's, mostly for Si, Ge and GaN, and no gate oxide or silicon nitride was checked.", "levels": "Passed in HSE06 and DD-r²SCAN, and missed in the other two. 55 of 57 were found, and missed by 0.13 eV on average (10% of the gap), and by up to 0.67. DD-r²SCAN's missed by 0.13, HISS's by 0.18 and r²SCAN's by 0.28. Differences within a host missed by 0.14 eV, which is 90% of their mean size, though those over 0.2 eV had the right sign in 93% of pairs. The only three in oxides (Ga₂O₃ and ZnO) were all about 0.4 eV too shallow (34 to 71% of their depth). HSE06's gaps of GaN and AlN are 8% too narrow, and the other hybrids' 5 to 16% too wide. Oxides' gaps may be further off.", "relaxation_energies": "Missed. 20 were too large by 0.17 eV on average (53% of the measured mean), as an offset and not a factor, and the other hybrids' were larger still. In GaN about 0.07 eV of that comes from how the measured ones are defined. Changes within a host were good to 28%, and those over 0.1 eV had the right sign in 96% of pairs. Ten phonon energies were 37% too low, largely as they leave out the ions beyond the cell.", "light": "Missed. All 16 energies were too low, by 0.45 eV on average (17%; DD-r²SCAN's missed by 12% and HISS's by 11%) and by up to 1.3 in ZnO, though changes over 0.2 eV within a host all had the right sign. Ten widths in GaN were within 11% on average, but their order was unreliable.", "cross_sections": "Missed badly. 30 of 44 got a value. The 16 that release under three times their relaxation energy were off by a median factor of 10, and by up to 10⁵. The other 14 were off by a median factor of about 6,000, and by up to 10¹⁰ or more, nearly all too low, as were all 7 at attractive centres.", "barriers": "Missed. The cross-sections' own had a value for only 11, which missed by 0.02 eV on average, or as much as their size. Of the 16 classical barriers on the curves, 8 were under 0.1 eV, and the rest were 0.12 to 2.3 eV. So a high barrier or a small cross-section here doesn't show that the real capture is slow."}, "known_error": "A random sample, of 69 levels of 25 defects, was repeated in HSE06 in a cell about twice as large, at one k-point. In gaps over 2 eV the levels moved by 0.3% of the gap on average, the relaxation energies by 1.5% of their mean and the barriers by 5% of theirs. In narrower gaps those were 1.3%, 7% and 27%, the last mostly in a few cases. Cross-sections typically moved under twofold, but at worst by over 10⁵ (in Ge). By the later, fuller set of those repeats, about one in nine distances between the minima, and one in seven Huang–Rhys factors, moved by 10% or more. Searching 26 crossings in all coordinates changed their barriers by about 20% of their mean, and lowered 5 by over 0.1 eV. In a small cell, VASP's HSE06 repeated 172 sums of the two relaxation energies to 0.3% of their mean in the wider gaps, and to 0.5% in the narrower. In one more it ended in another electronic state, and was 55% higher. A barrier that rests on an extended curve is rough. Searching 61 defects again, with three times the random moves, found a lower state at 7 of their 183 stable charges (4%).", "definitions": "Q is the mass-weighted distance along the straight line from the higher charge's minimum (x = 0) to the lower's (x = 1). A charge's relaxation energy is its energy at the other's structure above its own minimum. Its phonon energy is from the cell's curvature along Q about that minimum, and its Huang–Rhys factor counts the phonons in its relaxation. A barrier on the curves is the least classical energy at which the two states meet, with the carrier at its band's edge. Tunnelling or a crossing off the line can make a real activation energy far lower, and a repulsive centre's field adds to it. Marcus's is (released − λ)²/4λ, for the mean relaxation energy λ, where the two are within twofold. A capture is inverted if it releases more than the final charge's relaxation energy. Light's energies are vertical ones, between the level and that band's edge. They're given where they lie in the gap and both charges keep the carrier on the defect, and don't show that it glows. A width is at half height, for a Gaussian. It takes one vibration along the line for all those in the cell, and so is narrower than they would give wherever soft and stiff ones both take part. A cross-section is for direct capture by many phonons alone, into one final structure, and is the coefficient over √(3kT/m), with the density-of-states mass. It leaves out capture through excited or hydrogen-like states, other vibrations, Auger capture and light, so a real one can be far larger. The carrier is taken to be in its band, though many oxides trap holes by themselves. A host's atom between the sites, with an empty site beside it, has sometimes just swung aside by about 1 Å, with its bonds whole. A small v is a vacancy.", "notes_with_values_in_HSE06_unless_they_name_another_method": ["Some of these results are doubtful; see the notes after them."], "band_gap_eV": {"HSE06": 8.11, "DD-r²SCAN": 10.15, "HISS": 9.45, "r²SCAN": 7.15}, "level_above_valence_band_eV": {"HSE06": 7.48, "DD-r²SCAN": 8.73, "HISS": 8.22, "r²SCAN": 6.76}, "distance_between_the_minima_u½Å": {"HSE06": 3.06, "DD-r²SCAN": 3.01, "HISS": 2.96, "r²SCAN": 3.0}, "longest_move_of_an_atom_Å": {"HSE06": 0.3, "DD-r²SCAN": 0.3, "HISS": 0.29, "r²SCAN": 0.3}, "part_of_each_relaxation_energy_from_ions_beyond_the_cell_eV": 0.39, "states": [{"charge": -2, "net_spin_μB": 1, "structure_in_HSE06": "One Ga lies on a 6-fold site of Al, with 6 O at 1.92 to 2.32 Å. One Zn lies on a 6-fold site of Al, with 6 O at 1.94 to 2.23 Å. Those two atoms are 3.39 Å apart.", "relaxation_energy_eV": {"HSE06": 1.72, "DD-r²SCAN": 1.82, "HISS": 1.85, "r²SCAN": 1.67}, "phonon_energy_meV": {"HSE06": 34, "DD-r²SCAN": 37, "HISS": 38, "r²SCAN": 34}, "Huang_Rhys_factor": {"HSE06": 42.0, "DD-r²SCAN": 42.0, "HISS": 42.0, "r²SCAN": 42.0}}, {"charge": -3, "net_spin_μB": 0, "structure_in_HSE06": "One Ga lies 0.59 Å from a 6-fold site of Al, with 6 O at 2.04 to 2.59 Å. One Zn lies on a 6-fold site of Al, with 6 O at 1.96 to 2.25 Å. Those two atoms are 3.17 Å apart.", "relaxation_is_a_rough_one_from_an_extended_curve_in": "r²SCAN", "relaxation_energy_eV": {"HSE06": 1.55, "DD-r²SCAN": 1.77, "HISS": 1.82, "r²SCAN": 1.47}, "phonon_energy_meV": {"HSE06": 35, "DD-r²SCAN": 36, "HISS": 38, "r²SCAN": 35}, "Huang_Rhys_factor": {"HSE06": 37.0, "DD-r²SCAN": 41.0, "HISS": 42.0, "r²SCAN": 35.0}}], "electron_capture": {"reaction": "Ga_Al–Zn_Al(-2) + e⁻ → Ga_Al–Zn_Al(-3)", "centre": "repulsive", "energy_released_eV": {"HSE06": 0.63, "DD-r²SCAN": 1.42, "HISS": 1.23, "r²SCAN": 0.39}, "barrier_on_the_curves_eV": {"DD-r²SCAN": 0.02, "HISS": 0.06}, "Marcus's_barrier_eV": {"HSE06": 0.15, "DD-r²SCAN": 0.02, "HISS": 0.05, "r²SCAN": 0.22}, "absorbed_light_that_frees_the_carrier_eV": {"HSE06": 2.35, "DD-r²SCAN": 3.24, "HISS": 3.07, "r²SCAN": 2.07}, "direct_multiphonon_cross_section_at_300_K_cm²": {"HSE06": 1e-19, "DD-r²SCAN": 1.7e-17, "HISS": 5e-18, "r²SCAN": 9.6e-21}, "its_range_among_the_hybrids_in_decades": 2.2, "in_HSE06": {"coupling_eV_per_u½Å": 0.13, "coupling_taken_at": "Ga_Al–Zn_Al(-3)", "Sommerfeld_factor_at_300_K": 0.00023, "coefficient_at_300_K_cm³_per_s": 2e-12, "cross_section_cm²": {"150 K": 9.9e-22, "450 K": 1.1e-18}, "its_activation_energy_near_300_K_eV": 0.16}}, "hole_capture": {"reaction": "Ga_Al–Zn_Al(-3) + h⁺ → Ga_Al–Zn_Al(-2)", "centre": "attractive", "energy_released_eV": {"HSE06": 7.48, "DD-r²SCAN": 8.73, "HISS": 8.22, "r²SCAN": 6.76}, "barrier_on_the_curves_eV": {"HSE06": "over 2.5", "DD-r²SCAN": "over 2.5", "HISS": "over 2.5", "r²SCAN": "over 2.5"}, "Marcus's_barrier_eV": {"HSE06": "over 2.5", "DD-r²SCAN": "over 2.5", "HISS": "over 2.5", "r²SCAN": "over 2.5"}, "emitted_light_eV": {"HSE06": 5.76, "DD-r²SCAN": 6.91, "HISS": 6.37, "r²SCAN": 5.08}, "its_width_at_0_K_eV": {"HSE06": 0.69, "DD-r²SCAN": 0.71, "HISS": 0.72, "r²SCAN": 0.69}, "doubts_on_the_cross_section": "In HSE06 the capture releases over three times its relaxation energy, where one vibration gives far too little, and other routes usually take over. An attractive centre often captures much faster through its hydrogen-like states.", "direct_multiphonon_cross_section_at_300_K_cm²": {"HSE06": "under 1e-24", "DD-r²SCAN": "under 1e-24", "HISS": "under 1e-24", "r²SCAN": "under 1e-24"}, "in_HSE06": {"coupling_eV_per_u½Å": 0.0087, "coupling_taken_at": "Ga_Al–Zn_Al(-2)", "Sommerfeld_factor_at_300_K": 46.0}}, "agreement_between_methods": {"the_level_lies": {"in the gap's upper half": "HSE06, DD-r²SCAN, HISS and r²SCAN"}, "the_lower_barrier_on_the_curves_is": {"the electron's": "HSE06, DD-r²SCAN, HISS and r²SCAN"}, "the_electron's_capture_is": {"not inverted": "HSE06, DD-r²SCAN, HISS and r²SCAN"}, "the_hole's_capture_is": {"inverted": "HSE06, DD-r²SCAN, HISS and r²SCAN"}, "range_of_λ_among_the_hybrids_as_percent_of_its_mean": 11}, "atoms_in_HSE06": {"orbital_that_takes_the_carrier": "By Löwdin's projections at x = 0.5 and one k-point, which can make like atoms differ, it has 48% on Ga1 (mostly s), 10% on O6 (mostly p), 10% on O1 (mostly p) and 9% on O5 (mostly p), and 3% on the half of the atoms that is furthest from the defect.", "bonds_and_near_distances_that_change_most_Å_from_-2_to_-3": ["O11–Ga1 2.322 → 2.592", "O10–Ga1 2.271 → 2.537", "O9–Ga1 2.256 → 2.519", "O6–Ga1 2.039 → 2.170", "O1–Ga1 1.924 → 2.039", "O5–Ga1 2.020 → 2.134"], "columns": "atom | place at x = 0, in Å from the defect's middle | move to x = 1, in Å | moments at x = 0 and 1, in μB | Bader charges likewise", "nearest_atoms": ["Ga1 | 0.00 -1.35 -1.02 | 0.00 0.03 0.30 | 0.39 0.00 | 1.45 0.85", "Zn1 | 0.00 1.35 1.02 | -0.02 0.00 -0.04 | 0.00 0.00 | 1.38 1.37", "O1 | -0.90 0.27 -0.52 | -0.12 0.17 -0.03 | 0.10 0.00 | -1.57 -1.61", "O2 | 0.81 2.97 1.74 | 0.00 -0.01 -0.01 | 0.00 0.00 | -1.64 -1.65", "O3 | -1.80 1.23 1.77 | -0.01 0.00 0.01 | 0.00 0.00 | -1.65 -1.65", "O4 | 1.04 -0.15 1.73 | 0.02 0.02 0.01 | 0.01 0.00 | -1.65 -1.67", "O5 | -1.05 -2.97 -0.42 | -0.08 -0.14 -0.02 | 0.10 0.00 | -1.66 -1.70", "O6 | 1.95 -1.53 -0.43 | 0.20 -0.01 -0.02 | 0.12 0.00 | -1.66 -1.71", "O7 | 1.54 1.33 -0.54 | 0.00 0.00 -0.01 | 0.00 0.00 | -1.68 -1.69", "O8 | -0.71 2.75 -0.57 | 0.02 0.07 -0.03 | 0.00 0.00 | -1.68 -1.69", "O9 | 0.75 -0.05 -2.71 | 0.01 0.03 -0.03 | 0.04 0.00 | -1.68 -1.70", "O10 | -1.51 -1.43 -2.71 | -0.02 0.01 -0.03 | 0.03 0.00 | -1.69 -1.71", "O11 | 0.81 -2.71 -2.72 | 0.01 -0.01 -0.02 | 0.04 0.00 | -1.69 -1.71"]}, "curves_in_HSE06": {"columns": "x | Q in u½Å | the cell's energy in eV above its own minimum, of Ga_Al–Zn_Al(-2) | of Ga_Al–Zn_Al(-3). Brackets mark a point that the curve leaves out, as one charge's electrons are changing their state there or before it, and a dash one that wasn't obtained.", "points": ["-1.89 | -5.77 | (2.874) | –", "-1.46 | -4.47 | (1.438) | (3.079)", "-0.70 | -2.15 | 0.505 | (2.096)", "-0.32 | -0.99 | 0.131 | (1.672)", "0.00 | 0.00 | 0.000 | 1.151", "0.25 | 0.76 | 0.084 | 0.709", "0.50 | 1.53 | 0.337 | 0.331", "0.75 | 2.29 | 0.754 | 0.085", "1.00 | 3.06 | 1.329 | 0.000", "1.32 | 4.04 | 2.284 | 0.142", "1.66 | 5.08 | 3.521 | 0.595", "2.02 | 6.18 | 5.041 | 1.390", "2.41 | 7.36 | 6.899 | 2.587"]}, "host_crystal": {"primitive_cell_Å": ["-4.7596 0.0000 0.0000", "2.3798 -4.1219 0.0000", "-2.3798 1.3740 4.3321"], "supercell_matrix": [[-2, -3, -1], [0, 2, -1], [3, 0, -1]], "nearest_image_Å": 12.7, "means_over_directions_in_r²SCAN": {"optical_permittivity": 3.1, "static_permittivity": 10.1, "mean_longitudinal_optical_phonon_meV": 108}, "masses_of_one_band_and_valley_in_HSE06": {"electron": {"density_of_states": 0.38, "harmonic_mean": 0.38}, "hole": {"density_of_states": 2.1, "harmonic_mean": 0.9}}}, "notes_on_the_results": {"notes_with_values_in_HSE06_unless_they_name_another_method": ["Ga_Al–Zn_Al(-2) is never the lowest charge (a negative U), by at least 0.36 eV: -1 and -3 are equal at 7.85 eV from the valence band's edge.", "In the search for starts this pair at -2 and -3 lay above its separated parts at every Fermi level, so there it isn't bound, and would last only while they can't move."]}, "run_times": ["HSE06 relaxation and search for lower electronic states in our DFT code, 3 runs (190 atoms): 22 to 28 s each on one H100.", "HSE06 in our DFT code: both charges' relaxations, the points of both curves, and the searches for lower electronic states (190 atoms): 149 s on one H100.", "HSE06 relaxation of the perfect supercell, and band edges in the primitive cell, in our DFT code (190 atoms): 22 s on one H200.", "HSE06 electron–phonon couplings with the band edges in our DFT code (190 atoms): 140 s on one H100.", "DD-r²SCAN in our DFT code: both charges' relaxations, the points of both curves, and the searches for lower electronic states (190 atoms): 196 s on one H100.", "DD-r²SCAN relaxation of the perfect supercell, and band edges in the primitive cell, in our DFT code (190 atoms): 14 s on one H200.", "HISS in our DFT code: both charges' relaxations, the points of both curves, and the searches for lower electronic states (190 atoms): 195 s on one H100.", "HISS relaxation of the perfect supercell, and band edges in the primitive cell, in our DFT code (190 atoms): 28 s on one H200.", "r²SCAN in our DFT code: both charges' relaxations, the points of both curves, and the searches for lower electronic states (190 atoms): 654 s on 32 vCPUs (AMD EPYC 9755).", "r²SCAN relaxation of the perfect supercell, and band edges in the primitive cell, in our DFT code (190 atoms): 12 s on 32 vCPUs (AMD EPYC)."]}